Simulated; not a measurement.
{"formula": "NiMnSc2O6", "space_group": "P2_1/c", "property": "surface energy and band edges", "of": {"face": "(0 0 1)", "termination": "half a plane of Sc2O2, with O at 1.23 Å beneath it as cut"}, "method": {"name": "r²SCAN+U (U = 2.4 eV on Ni and 1.7 eV on Mn) on a slab, with HSE06 for the band edges that are marked so", "program": "dft", "known_error": "Magnets with a gap are untested, and on ten faces of other crystals ionisation energies were on average 0.8 eV too low in r²SCAN and 0.4 eV off in HSE06, and up to 1.7 and 1.1 too low. No slab in those tests had a U."}, "notes": ["The slab was started in the crystal's magnetic order, and no other was tried at the face.", "The band edges are the crystal's own, and leave out the face's states in the gap.", "The moments are sizes, for each element's outermost atoms, however deep those lie. Each is within a sphere whose radius is about 0.4 of its atom's shortest bond, so a change in that bond at the face changes the value by that alone.", "The cut leaves half of one plane on each side, and a face that ends in a whole plane can have very different values.", "The cut breaks 29.9 Sc–O (2.11 to 2.74 Å) and 7.5 Ni–O (2.08 Å) bonds per nm², for the two new faces together.", "With a U, the d or f electrons at a face may have several states, and no other was sought.", "The slab is bare and stoichiometric. A learned potential (PET-OMat) chose its cut and starting positions, from which r²SCAN+U relaxed it, with its middle held. A reconstruction may have been missed.", "The remaining notes are on the crystal's structure and ground state.", "In our tests on oxides, the gap in r²SCAN with a U missed measured ones by 0.5 eV on average, and was about as often too wide as too narrow.", "r²SCAN+U can choose the wrong magnetic order, or give one to a crystal that really has none."], "caution": "Some of these results are doubtful; see the notes after them.", "values": {"surface_energy_J_per_m2": 2.17, "ionisation_energy_eV": 4.97, "electron_affinity_eV": 2.83, "ionisation_energy_hse06_eV": 5.44, "electron_affinity_hse06_eV": 2.32, "gap_at_face_eV": 1.79, "filled_surface_states_above_valence_top_eV": 0.35, "tensile_surface_stress_averaged_over_directions_N_per_m": -0.3, "outer_atoms_move_out_from_slab_middle_A": {"O": 0.04, "Sc": -0.37}, "moment_within_spheres_of_topmost_atoms_μB": {"Mn": 2.6, "Ni": 1.59}, "their_moment_within_spheres_in_the_crystal_μB": {"Mn": 2.65, "Ni": 1.65}}, "structure": {"cell": {"a": 4.997, "b": 5.346, "c": 8.85, "beta": 123.5}, "sites": [["Ni", "2a", 0, 0, 0], ["Mn", "2d", 0.5, 0, 0.5], ["Sc", "4e", 0.2184, 0.0749, 0.7458], ["O", "4e", 0.1305, 0.1824, 0.4359], ["O", "4e", 0.2486, 0.7024, 0.4241], ["O", "4e", 0.3997, 0.0597, 0.2608]], "relaxed_in": "r²SCAN+U (U = 2.4 eV on Ni and 1.7 eV on Mn)", "starting_structure": "a calculated one from the Materials Project", "slab": {"atoms": 60, "thickness_A": 22.1, "surface_cell": {"a": 5.0, "b": 5.35, "gamma": 90.0}}}, "ground_state": {"method": "r²SCAN+U", "program": "dft", "energy_above_hull_meV_per_atom": 22, "magnetic_order": "ferromagnetic"}, "notes_on_the_results": {"notes": ["Another cut of this face, which the learned potential puts about as low or lower, wasn't calculated to the end or failed a check."]}, "run_times": {"this_property": ["The learned potential PET-OMat, first guess at the structure, which DFT may not use (20 atoms): 14 s on 4 vCPUs (AMD EPYC).", "The learned potential PET-OMat, screening and relaxations of candidate slabs, 4 runs: from 3.1 min (at most 96 atoms, 1 face) to 12 min (at most 200 atoms, 2 faces) on 16 vCPUs (AMD EPYC), summing to 25 min.", "r²SCAN+U relaxation in a fixed cell (80 atoms, 6 k-points, spin-polarised, cell with vacuum, 6 steps): 1.9 min on 16 vCPUs (AMD EPYC).", "r²SCAN+U single point, 3 runs (spin-polarised): from 19 s (20 atoms, 75 k-points) to 2.1 min (80 atoms, 6 k-points, cell with vacuum) on 4 vCPUs (Intel Xeon 6975P-C), summing to 2.7 min.", "r²SCAN+U relaxation in a fixed cell, 5 runs (spin-polarised, cell with vacuum): from 54 s (40 atoms, 12 k-points, 7 steps) to 3.0 min (120 atoms, 6 k-points, 6 steps) on 16 vCPUs (AMD EPYC), summing to 7.2 min.", "r²SCAN+U single point, 15 runs (spin-polarised): from 12 s (20 atoms, 80 k-points) to 13 min (60 atoms, 121 k-points, cell with vacuum) on 16 vCPUs (AMD EPYC), summing to 33 min.", "r²SCAN+U single point (120 atoms, 66 k-points, spin-polarised, cell with vacuum): 23 min on 32 vCPUs (AMD EPYC).", "r²SCAN+U single point with band energies, 3 runs (spin-polarised, cell with vacuum): from 2.4 min (60 atoms, 15 k-points, bands at 29 k-points) to 4.8 min (120 atoms, 6 k-points, bands at 17 k-points) on 16 vCPUs (AMD EPYC), summing to 9.6 min.", "r²SCAN+U single point with band energies (20 atoms, 36 k-points, bands at 1 k-point, spin-polarised): 19 s on 4 vCPUs (AMD EPYC).", "HSE06 single point with band energies (20 atoms, 36 k-points, bands at 8 k-points, spin-polarised): 55 s on 16 vCPUs (AMD EPYC).", "HSE06 single point, 3 runs (spin-polarised, cell with vacuum): from 2.6 min (40 atoms, 6 k-points) to 5.8 min (80 atoms, 4 k-points) on 16 vCPUs (AMD EPYC), summing to 11 min.", "Together these used 36 vCPU-hours.", "These runs were for 5 cuts of its faces together."]}}